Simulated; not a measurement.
{"formula": "CoPd5As", "space_group": "P4/mmm", "property": "Bader charges", "method": {"name": "r²SCAN, with Bader's analysis of the density", "program": "our DFT code", "known_error": "In our tests on over 100 crystals, our DFT code's and VASP's mean charges of an element differed by 0.01 e in the median, and by about 0.3 e at most, in perchlorates, where our DFT code's match a calculation with all the electrons."}, "notes": ["Sites are numbered by element in the order of the structure's list, and are given only where an element's atoms differ by 0.05 e or more.", "A Bader charge is not an oxidation state: in a salt it's usually smaller, and in an alloy it also counts how the atoms share the space.", "Our own script averages the atoms' charges, and gives any maximum of the density on a bond between two like atoms of a non-metal or metalloid to those atoms.", "Electrons between the atoms, as in an electride, count as an atom's unless the density has a maximum there.", "The remaining notes are on the crystal's structure and ground state.", "r²SCAN puts the magnetic metals Cr, Fe and Co too low in energy beside many of their compounds, so one that has been made can seem unstable, most of all where that element is among its competing phases.", "r²SCAN can give a metal moments that are too large, or that the real one lacks, and can choose the wrong order."], "values": {"mean_charges_e": {"Co": 0.64, "Pd": -0.17, "As": 0.2}, "charges_of_unlike_sites_e": {"Pd1": -0.22, "Pd2": -0.15}, "mean_basin_volumes_Å3": {"Co": 11.4, "Pd": 16.3, "As": 14.1}}, "structure": {"cell": {"a": 3.939, "c": 6.891}, "sites": [["Co", "1a", 0, 0, 0], ["Pd", "1c", 0.5, 0.5, 0], ["Pd", "4i", 0, 0.5, 0.2782], ["As", "1d", 0.5, 0.5, 0.5]], "relaxed_in": "r²SCAN", "starting_structure": "a calculated one from the Alexandria database"}, "ground_state": {"method": "r²SCAN", "program": "our DFT code", "energy_above_hull_meV_per_atom": 16, "magnetic_order": "ferromagnetic"}, "run_times": {"this_property": ["Our DFT code, r²SCAN single point with Bader charges (7 atoms, 800 k-points, spin-polarised): 69 s on 4 vCPUs (AMD EPYC)."]}}